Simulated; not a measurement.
{"formula": "YCl3", "space_group": "C2/m", "property": "relaxed structure and ground state", "method": {"name": "PBEsol", "program": "VASP 6.6.1", "in_general": "The crystal is relaxed with density functional theory in VASP, a plane-wave PAW code, using PBEsol, a GGA functional, with spin. DFT starts from a learned potential's guess (PET-MAD or PET-OMat) where that lies near the starting structure, and from the starting structure too where the guess goes far. A few collinear magnetic orders are tried wherever a moment survives, and the relaxation keeps the starting symmetry unless such an order lowers it. All this is at 0 K, for perfectly ordered crystals, without zero-point energy, spin–orbit coupling, a Hubbard U or long-range dispersion forces. VASP gives the energies, forces and stresses, and our own optimiser moves the atoms and the cell, with the stress corrected for the finite cutoff."}, "values": {"volume_Å3_per_atom": 32.5, "density_g_per_cm3": 2.49, "formation_energy_eV_per_atom": -2.351, "band_gap_eV": 4.85, "least_direct_gap_eV": 4.92, "magnetic_order": "none"}, "structure": {"cell": {"a": 6.878, "b": 11.881, "c": 6.737, "beta": 109.16}, "sites": [["Y", "4g", 0, 0.1667, 0], ["Cl", "4i", 0.2015, 0, 0.2344], ["Cl", "8j", 0.2394, 0.1856, 0.7674]], "relaxed_in": "PBEsol", "starting_structure": "a measured one from the Crystallography Open Database", "before_relaxation": {"space_group": "C2/m", "cell": {"a": 6.92, "b": 11.94, "c": 6.44, "beta": 111}, "sites": [["Y", "4g", 0, 0.166, 0], ["Cl", "4i", 0.211, 0, 0.247], ["Cl", "8j", 0.229, 0.179, 0.76]]}}, "measured": ["Measured at an unlisted temperature: a = 6.920 Å, b = 11.940 Å, c = 6.440 Å and β = 111.00° (Templeton and Carter, Journal of Physical Chemistry 58, 940, 1954; COD 1528118). The relaxed volume is 4.7% larger. In the measured cell, the relaxed fractional coordinates put every atom within 0.11 Å of its measured place."], "notes_on_the_results": {"notes": ["Relaxed YCl₃: space group C2/m, 8 atoms in the primitive cell, 32.50 Å³ per atom, 2.49 g/cm³", "Neighbours: Y has 6 Cl at 2.63 Å [YCl₆ octahedron, angles 82 to 96°]. Cl1 has 2 Y at 2.63 Å (98° apart). Cl2 has 2 Y at 2.63 Å (98° apart). The shortest Y–Y distance is 3.96 Å.", "The strongest bonds, judged by their lengths, form layers, and the shortest contact between those is Cl–Cl at 3.96 Å.", "Formation energy: −2.351 eV per atom, from hcp Y (space group P6_3/mmc) and Cl₂ molecules.", "Magnetism: no moments survive from a start with parallel spins.", "Band gap (PBEsol): 4.85 eV, indirect, from a point near k = (0, 0.33, 0) to the zone-boundary point k = (0, 1, 0). The least direct gap is 4.92 eV, at the zone-boundary point k = (0, 1, 0). Here k is in the reciprocal axes of the conventional cell."]}, "run_times": {"this_calculation": ["VASP, PBEsol single point (8 atoms, 3×3×3 k-mesh, spin-polarised, light settings): 30 s on 16 vCPUs (AMD EPYC).", "The learned potential PET-OMat, finite-difference Hessian to precondition DFT's relaxation, 2 runs (8 atoms): 11 s each on 4 vCPUs (AMD EPYC).", "VASP, PBEsol relaxation, 2 runs (8 atoms): 1.8 min (3×3×3 k-mesh, 6 steps) and 3.2 min (100 k-points, 4 steps) on 16 vCPUs (AMD EPYC).", "VASP, PBEsol single point with band energies (8 atoms, 36 k-points, bands at 85 k-points): 73 s on 16 vCPUs (AMD EPYC).", "Together these used 1.8 vCPU-hours."]}}